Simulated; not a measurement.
{"formula": "SrV(PO4)2", "space_group": "P-1", "property": "magnetic ordering temperature, exchange couplings and magnons", "method": {"name": "r²SCAN+U (U = 1 eV on V) fit to collinear orders' energies, with a classical Monte Carlo", "program": "The DFT code and UppASD 6.0.2", "known_error": "On oxides and fluorides with a U it was mostly too low, and came within a quarter of the measured ordering temperature for 7 of 9 in our first test but only 1 of 11 in a second, where it gave 0.1 to 2 times the measured one, and it was far too high for a ferromagnetic iodide."}, "notes": ["These values belong to the calculated collinear order, which may well not be the real one, and another order would have others.", "The couplings are from the energies of collinear orders, with the relaxed crystal held. 18 runs were made, in cells of up to 48 atoms. The k-meshes have 16 to 36 points.", "The model leaves out anisotropy, which can hold a collinear order against a small gain.", "The Curie–Weiss temperature is much rougher than an ordering temperature, and can have the wrong sign where couplings compete.", "A coupling's neighbours are the number of such pairs that an atom of its first site has, on average.", "With the same couplings, quantum spins S would have mean-field and Curie–Weiss temperatures (S + 1)/S times as large as these classical ones.", "With a U the couplings and magnons may still be too strong. Classical spins order too low, which can hide that in the temperature.", "The remaining notes are on the crystal's structure and ground state.", "r²SCAN+U can choose the wrong magnetic order, or give one to a crystal that really has none.", "A U can give moments to a compound with one d electron that really has none, as it does the metal SrVO₃, and VO₂, whose ions really pair."], "caution": "Some of these results are doubtful; see the notes after them.", "values": {"curie_temperature_K": null, "mean_field_temperature_K": null, "curie_weiss_temperature_K": -0.89, "model_keeps_the_order": false, "magnon_bandwidth_meV": null, "mean_spins_with_what_they_induce_μB": {"V": 1.0}, "chief_couplings": [{"pair": "V–V", "distance_Å": 3.98, "neighbours": 1, "J_meV": 0.24}, {"pair": "V–V", "distance_Å": 4.28, "neighbours": 1, "J_meV": -0.7}, {"pair": "V–V", "distance_Å": 4.37, "neighbours": 1, "J_meV": 0.21}, {"pair": "V–V", "distance_Å": 5.88, "neighbours": 2, "J_meV": 0.01}]}, "structure": {"cell": {"a": 5.882, "b": 6.974, "c": 8.827, "alpha": 108.66, "beta": 102.37, "gamma": 100.44}, "sites": [["Sr", "2i", 0.2452, 0.2238, 0.4435], ["V", "2i", 0.1997, 0.811, 0.0435], ["P", "2i", 0.1022, 0.5848, 0.2787], ["P", "2i", 0.3471, 0.0226, 0.7993], ["O", "2i", 0.0572, 0.4039, 0.1043], ["O", "2i", 0.1147, 0.4444, 0.6612], ["O", "2i", 0.1387, 0.7926, 0.2355], ["O", "2i", 0.157, 0.9436, 0.8804], ["O", "2i", 0.2183, 0.0104, 0.63], ["O", "2i", 0.3347, 0.5867, 0.3919], ["O", "2i", 0.4473, 0.0881, 0.1967], ["O", "2i", 0.4905, 0.749, 0.074]], "relaxed_in": "r²SCAN+U (U = 1 eV on V)", "starting_structure": "a calculated one from the Materials Project"}, "ground_state": {"method": "r²SCAN+U", "program": "dft", "energy_above_hull_meV_per_atom": 116, "magnetic_order": "ferromagnetic", "kind_of_order_is_decided_in_this_method": false}, "notes_on_the_results": {"notes": ["They are fitted to E = −Σ J e·e over pairs of unit vectors, so a positive J favours parallel spins. There are 7 couplings, out to 7.4 Å, which take in those of longer bonds. Of the couplings, 3 are too small to tell from none, and taken as none. The fit misses the energies by 0.00 meV per spin, where those energies span 1.1 meV per spin. One of the orders lies 0.69 meV per spin below the calculated order.", "All of one atom's couplings add up to: V −0.23 meV.", "Cooled in UppASD, the model ends in a spiral or canted state, 0.70 meV per spin below this order. In that state the V–V pairs at 4.28 Å that are parallel in this order have a mean cosine of −1.00.", "In a classical Monte Carlo (UppASD) the cooled state orders at 1.3 K, against 4.5 K in mean field. Since that state isn't the collinear order that was calculated, neither of its temperatures is given as a value. In one direction its order has next to no stiffness, since its layers or chains are hardly coupled or since couplings cancel, and a lone layer or chain of such spins never quite orders. So the Monte Carlo's figure is only an estimate: the temperature at which the order spreads across the finite sample that was simulated, or across one of its layers. Whether and where the real crystal orders would depend on its anisotropy and on quantum fluctuations, which are left out.", "The remaining notes are on the crystal's structure and ground state.", "The crystal lies 116 meV per atom above another structure of this formula, one from OQMD in space group C2/m.", "The magnetic order is undecided, since the lowest states are too close to rank with confidence.", "The gap depends on the order: in r²SCAN+U and on the same k-points, another state, with opposed spins and no net moment, has a gap that is 0.11 eV wider."]}, "run_times": {"this_property": ["r²SCAN+U single point, 18 runs (spin-polarised): from 9 s (24 atoms, 36 k-points) to 33 s (48 atoms, 18 k-points) on 16 vCPUs, summing to 6.0 min.", "UppASD, classical Heisenberg Monte Carlo temperature scan with the model's ground state (2 spins and 5 couplings per cell, supercells of some thousands of spins): 2.2 min on 16 vCPUs (AMD EPYC).", "Together these used 2.2 vCPU-hours."]}}